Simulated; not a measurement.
{"formula": "K2TiSi3O9", "space_group": "P6_3/m", "property": "band gap under pressure", "method": {"name": "r²SCAN, from cells of slightly less and more volume with the shape and atoms relaxed, at 0 K", "program": "dft", "known_error": "In our tests of r²SCAN on nine mostly stiff crystals without moments, the gap's dE/d ln V was on average 1.0 eV from the measured one and its dE/dP 7 meV per GPa, though a soft crystal's error per GPa can be many times that."}, "notes": ["The remaining notes are on the crystal's structure and ground state.", "In a wide-gap oxide of Ti, V, Nb, Ta, Mo or W, the gap in r²SCAN is typically 0 to 15% below the measured edge of absorption, by our tests."], "values": {"gap_slope_with_pressure_meV_per_GPa": 48.5, "gap_slope_with_log_volume_eV": -3.76, "least_direct_gap_slope_with_log_volume_eV": -3.93, "hydrostatic_bulk_modulus_GPa": 77.6}, "structure": {"cell": {"a": 6.772, "c": 9.965}, "sites": [["K", "4f", "1/3", "2/3", 0.0552], ["Ti", "2b", 0, 0, 0], ["Si", "6h", 0.3765, 0.126, 0.25], ["O", "6h", 0.4857, 0.4042, 0.25], ["O", "12i", 0.017, 0.7729, 0.6126]], "relaxed_in": "r²SCAN", "starting_structure": "a measured one from the Crystallography Open Database"}, "ground_state": {"method": "r²SCAN", "program": "dft", "energy_above_hull_meV_per_atom": 0, "band_gap_eV": 3.84, "magnetic_order": "none"}, "notes_on_the_results": {"notes": ["With 2% less and more volume (steps of 0.02 in ln V), and the shape and atoms relaxed, the pressure changes by +1.64 and −1.46 GPa, which is a bulk modulus of 77.6 GPa. Each 1% of volume changes a by 0.41% and c by 0.18%.", "The r²SCAN gap changes by +75 meV when squeezed and by −76 meV when stretched, so dE/d ln V is −3.76 eV and dE/dP is 48.5 meV per GPa.", "The least direct gap changes by +79 meV when squeezed and by −78 meV when stretched, so its dE/d ln V is −3.93 eV and its dE/dP is 50.7 meV per GPa."]}, "run_times": {"this_property": ["r²SCAN relaxation in a fixed cell, 5 runs (30 atoms, 144 k-points): from 15 s (2 steps) to 26 s (5 steps) on 16 vCPUs (AMD EPYC), summing to 99 s.", "r²SCAN single point with band energies, 3 runs (30 atoms, 48 k-points, bands at 42 k-points): 11 to 16 s each on 16 vCPUs (AMD EPYC), summing to 38 s.", "Together these used 37 vCPU-minutes."]}}